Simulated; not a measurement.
{"formula": "PbNb3S6", "space_group": "P6_3/mcm", "property": "surface energy and work function", "of": {"face": "(1 0 -1 0)", "termination": "NbS2, with PbNbS2 at 1.69 Å beneath it as cut"}, "method": {"name": "r²SCAN on a slab", "program": "dft", "known_error": "In our r²SCAN tests, work functions were 0.2 eV too low on average and up to 0.7 (37 faces of 16 crystals), and five elements' mean surface energies within 21% of measurement; compounds' are untested."}, "notes": ["The surface stress is rough: in our test on one face of a metal, it went from 0.8 to 1.9 N/m with the mesh and the thickness.", "The cut breaks 9.2 Nb–Nb (3.37 Å) and 9.2 Nb–S (2.48 Å) bonds per nm², for the two new faces together.", "The slab is bare and stoichiometric. A learned potential (PET-OMat) chose its cut and starting positions, from which r²SCAN relaxed it. A reconstruction may have been missed, and no other thickness was tried.", "The values leave out spin–orbit coupling."], "values": {"surface_energy_J_per_m2": 1.15, "work_function_eV": 4.31, "tensile_surface_stress_averaged_over_directions_N_per_m": 0.0, "outer_atoms_move_out_from_slab_middle_A": {"Nb": -0.32, "S": 0.05}}, "structure": {"cell": {"a": 5.842, "c": 14.881}, "sites": [["Pb", "2b", 0, 0, 0], ["Nb", "2a", 0, 0, 0.25], ["Nb", "4c", "1/3", "2/3", 0.25], ["S", "12k", 0.3359, 0, 0.1462]], "relaxed_in": "r²SCAN", "starting_structure": "a calculated one from the Materials Project", "slab": {"atoms": 60, "thickness_A": 15.2, "surface_cell": {"a": 5.84, "b": 14.88, "gamma": 90.0}}}, "ground_state": {"method": "r²SCAN", "program": "dft", "energy_above_hull_meV_per_atom": 0, "magnetic_order": "none"}, "run_times": {"this_property": ["The learned potential PET-OMat, first guess at the structure, which DFT may not use (20 atoms): 8 s on 4 vCPUs (AMD EPYC).", "The learned potential PET-OMat, screening and relaxations of candidate slabs, 4 runs: from 61 s (at most 112 atoms, 1 face) to 4.1 min (at most 200 atoms, 2 faces) on 16 vCPUs, summing to 9.5 min.", "r²SCAN relaxation in a fixed cell, 4 runs (cell with vacuum): from 54 s (60 atoms, 21 k-points, 6 steps) to 4.5 min (60 atoms, 21 k-points, 7 steps) on 16 vCPUs (Intel Xeon), summing to 11 min.", "r²SCAN single point, 7 runs: from 47 s to 4.2 min (both of those: 60 atoms, 40 k-points, cell with vacuum) on 16 vCPUs (Intel Xeon), summing to 14 min.", "Together these used 9.2 vCPU-hours.", "These runs were for 4 cuts of its faces together."]}}